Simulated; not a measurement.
{"material": "P4₂/mnm RuO₂(110) on Fm-3m ErAs(100)", "family": "joints between two conductors", "design": {"substrate": "ErAs", "film": "RuO2", "fit": 1}, "method": "One abrupt interface between two stoichiometric slabs in vacuum, at 0 K, with the film strained to the substrate. Indices are on the axes of each space group's standard setting. Each crystal was relaxed beforehand in r²SCAN+rVV10 in VASP. The learned potential PET-MAD ranked its faces and endings, and with D3 chose the arrangement, and but for magnetic metals and some other magnets set the film's thinning and inner displacements and each slab's far face, which DFT holds as they are. r²SCAN+rVV10 in our DFT code (PAW, 480 eV, dipole correction) relaxed up to 6 Å on each side of the interface, and the same atoms of each slab alone, for up to three pairs of endings. The values are those of the pair with the highest work of separation less the cost of its two cuts, which is the potential's less what the bare slabs gain in DFT.", "check_against_measurements": {"summary": "The works were compared with published values for 30 pairs. The 6 pairs of solid elements, whose values rest on estimated surface energies, were 0.27 J/m² off (root mean square), but the 24 of a metal on a carbide, nitride or boride, mostly measured as liquid drops and then raised by 28% (the median by which the solid metals' calculated surface energies exceed their liquids' measured surface tensions), were 1.3 J/m² too high on average, and their differences hardly beat predicting none (1.15 against 1.26 J/m²). The work functions of 41 faces, nearly all of elements, were 0.31 eV off, and 0.11 eV too low on average. Works between other compounds, and the distance, are unchecked. About a fifth of the library was added after this comparison: most of its magnets, ordered alloys and semimetals, every crystal of over 24 atoms, and those with Pr, Nd or a noble gas.", "properties": {"work of separation": {"bar": "missed, with an error in a change of 1.18 J/m², against a bar of 0.45 and 1.44 for predicting no change", "least_change_taken_as_resolved": "1.45 J/m²"}, "contact potential": {"bar": "missed, with an error in a change of 0.41 eV, against a bar of 0.30 and 0.82 for predicting no change", "least_change_taken_as_resolved": "0.45 eV"}}}, "known_limit": "Where our DFT code holds a lanthanide's 4f shell in the core, it uses pslibrary's PAW files with an added f projector. That projector was set by agreement with VASP, so a repeat in VASP isn't wholly independent.", "warnings": ["The 4f electrons of Er are held in the core, as for a trivalent atom, by pslibrary's PAW files with an added f projector that was set by agreement with VASP.", "Nothing tests how far the two crystals would react in time, or whether this interface could be grown. Other faces, endings or oxygen contents can give very different values."], "caution": "Some of these results are doubtful; see the notes after them.", "substrate": {"formula": "ErAs", "space_group": "Fm-3m", "lattice_lengths_A": [5.739, 5.739, 5.739], "face": "(100)", "cells_in_the_ending": 1, "outer_planes_before_relaxing": "ErAs, ErAs at 2.9 Å", "on_the_relaxed_bare_face": "each element's outermost atom lies at a depth of 0.0 Å for As and 0.2 Å for Er", "bare_work_function_eV": 4.09}, "film": {"formula": "RuO2", "space_group": "P4_2/mnm", "lattice_lengths_A": [4.469, 4.469, 3.11], "face": "(110)", "cells_in_the_ending": 1, "outer_planes_before_relaxing": "O, Ru₂O₂ at 1.2 Å, O at 2.5 Å", "on_the_relaxed_bare_face": "each element's outermost atom lies at a depth of 0.0 Å for O and 1.0 Å for Ru", "note": "The lattice lengths are the unstrained crystal's, and the bare levels the strained film's.", "bare_work_function_eV": 5.53}, "fit": "4 cells of RuO₂(110) on 5 of ErAs(100), with [1-1-2] along [01-3], in 82.3 Å² and 146 atoms; the film is strained by +3.1% and +1.5% in the plane and −1.1% along its normal", "values": {"work_of_separation_J_per_m2": 1.95, "shortest_distance_across_A": 2.04, "contact_potential_eV": 1.44}, "standard_errors": {}, "definitions": {"work_of_separation_J_per_m2": "The energy to part the interface into two relaxed slabs, with the film still strained.", "shortest_distance_across_A": "The shortest distance between an atom of the substrate and one of the film.", "contact_potential_eV": "The film's work function less the substrate's, on the bare faces that join."}, "search": ["the learned potential PET-MAD, with D3's dispersion, relaxed 32 placings, and has a work of separation of 1.71 J/m² for this one", "ErAs ends, before relaxing and in one cell of its face, in ErAs, ErAs at 2.9 Å", "RuO₂ ends, before relaxing and in one cell of its face, in O, Ru₂O₂ at 1.2 Å, O at 2.5 Å", "the potential has no spin, and was given Y in place of Er"], "other_endings": [], "bonding": "shortest distance across 2.04 Å (O–As, the film's atom first); contacts within 1.17 times their covalent radii and 0.7 Å of both atoms' shortest: O–As 1.2 per nm² at 2.04 Å, O–Er 14.6 per nm² at 2.05–2.42 Å, Ru–As 4.9 per nm² at 2.61–2.90 Å, Ru–Er 3.6 per nm² at 2.69–2.87 Å", "structure": {"cell_A": [[4.058, 8.116, 0.0], [-8.116, 4.058, 0.0], [0.0, 0.0, 38.4]], "symbols": "Er As Er As Er As Er As Er As Er As Er As Er As Er As Er As Er As Er As Er As Er As Er As Er As Er As Er As Er As Er As Er As Er As Er As Er As Er As O Ru Ru O O O O Ru Ru O O O O Ru Ru O O O O Ru Ru O O O O Ru Ru O O O O Ru Ru O O O O Ru Ru O O O O Ru Ru O O O O Ru Ru O O O O Ru Ru O O O O Ru Ru O O O O Ru Ru O O O O Ru Ru O O O O Ru Ru O O O O Ru Ru O O O O Ru Ru O O O", "substrate_atoms": 50, "positions_from_the_learned_potential_A": [[-4.06, 4.06, 6.8], [-2.03, 6.09, 6.65], [-2.03, 6.09, 9.6], [-4.06, 4.06, 9.64], [-4.06, 4.06, 12.53], [-2.03, 6.09, 12.53], [-2.0, 6.11, 15.49], [-4.06, 4.08, 15.49], [-4.13, 4.14, 18.67], [-1.68, 6.21, 18.37], [-4.06, 8.12, 6.8], [-2.03, 10.15, 6.65], [-2.03, 10.15, 9.6], [-4.06, 8.12, 9.64], [-4.06, 8.12, 12.53], [-2.03, 10.14, 12.53], [-2.02, 10.13, 15.58], [-4.04, 8.07, 15.42], [-4.05, 7.89, 18.43], [-1.89, 9.96, 18.46], [-0.0, 0.0, 6.8], [-6.09, 6.09, 6.65], [-6.09, 6.09, 9.6], [-0.0, 0.0, 9.64], [0.0, 0.0, 12.53], [-6.09, 6.09, 12.53], [-6.09, 6.04, 15.5], [-0.02, 0.01, 15.48], [-4.08, 11.85, 18.73], [-6.34, 5.94, 18.43], [-0.0, 4.06, 6.8], [2.03, 6.09, 6.65], [2.03, 6.09, 9.6], [-0.0, 4.06, 9.64], [0.0, 4.06, 12.53], [2.03, 6.09, 12.53], [2.05, 6.1, 15.29], [-0.0, 4.04, 15.34], [0.13, 4.17, 18.13], [2.1, 5.94, 17.92], [-0.0, 8.12, 6.8], [-2.03, 2.03, 6.65], [-2.03, 2.03, 9.6], [-0.0, 8.12, 9.64], [0.0, 8.12, 12.53], [-2.03, 2.03, 12.53], [-2.08, 2.04, 15.39], [0.02, 8.14, 15.42], [0.39, 8.14, 18.7], [-1.82, 2.18, 18.2], [0.37, 3.87, 31.75], [-4.71, 8.93, 30.53], [0.87, 2.35, 30.7], [-5.35, 7.03, 30.66], [-3.06, 7.8, 30.67], [0.36, 3.87, 29.43], [-4.71, 8.94, 28.66], [0.36, 3.87, 27.5], [-4.2, 7.42, 27.48], [-2.33, 8.04, 27.49], [-6.08, 6.79, 27.49], [-4.71, 8.94, 26.28], [0.37, 3.87, 25.56], [-4.71, 8.94, 24.38], [0.88, 2.32, 24.37], [-5.37, 7.01, 24.37], [-3.03, 7.81, 24.35], [0.35, 3.87, 23.24], [-4.72, 8.96, 22.49], [0.36, 3.84, 21.39], [-4.22, 7.42, 21.33], [-2.36, 8.01, 21.21], [-6.08, 6.85, 21.36], [-4.7, 8.92, 20.16], [-6.74, 4.88, 31.75], [-3.7, 5.89, 30.53], [-6.24, 3.36, 30.7], [-4.34, 3.99, 30.66], [-2.05, 4.75, 30.67], [-6.74, 4.88, 29.43], [-3.69, 5.9, 28.66], [-6.74, 4.88, 27.5], [-3.19, 4.37, 27.48], [-1.31, 5.0, 27.49], [-5.06, 3.75, 27.49], [-3.69, 5.9, 26.28], [-6.73, 4.88, 25.56], [-3.69, 5.88, 24.38], [-6.23, 3.34, 24.31], [-4.36, 3.97, 24.36], [-2.01, 4.77, 24.37], [-6.75, 4.84, 23.11], [-3.7, 5.85, 22.47], [-6.72, 5.0, 21.16], [-3.17, 4.38, 21.29], [-1.33, 4.91, 21.32], [-5.07, 3.76, 20.94], [-3.77, 5.93, 20.05], [-1.66, 9.96, 31.75], [-2.68, 2.85, 30.53], [-1.16, 8.43, 30.7], [0.74, 9.06, 30.66], [-1.03, 1.71, 30.67], [-1.67, 9.95, 29.43], [-2.68, 2.85, 28.66], [-1.67, 9.95, 27.5], [-2.17, 1.33, 27.48], [-0.3, 1.96, 27.49], [0.01, 8.82, 27.49], [-2.68, 2.85, 26.28], [-1.66, 9.96, 25.56], [-2.68, 2.85, 24.37], [-1.16, 8.46, 24.32], [0.71, 9.07, 24.36], [-1.0, 1.72, 24.36], [-1.67, 9.97, 23.06], [-2.72, 2.84, 22.44], [-1.73, 9.93, 21.05], [-2.19, 1.32, 21.29], [-0.32, 1.98, 21.27], [-0.03, 8.76, 20.95], [-2.73, 2.71, 19.81], [-0.65, 6.91, 31.75], [2.39, 7.92, 30.53], [-0.15, 5.39, 30.7], [1.75, 6.02, 30.66], [-4.08, 10.84, 30.67], [-0.65, 6.91, 29.43], [2.39, 7.93, 28.66], [-0.65, 6.91, 27.5], [2.9, 6.4, 27.48], [-3.34, 11.09, 27.49], [1.02, 5.78, 27.49], [2.39, 7.93, 26.28], [-0.65, 6.91, 25.56], [2.39, 7.93, 24.37], [-0.14, 5.41, 24.38], [1.73, 6.02, 24.38], [-4.05, 10.85, 24.36], [-0.61, 6.95, 23.13], [2.35, 7.93, 22.45], [-0.75, 6.8, 21.2], [2.82, 6.38, 21.29], [-3.41, 11.16, 20.96], [0.97, 5.72, 21.25], [2.26, 7.9, 20.03]], "relaxed_positions_A": [[-4.06, 4.06, 6.8], [-2.03, 6.09, 6.65], [-2.03, 6.09, 9.6], [-4.06, 4.06, 9.64], [-4.06, 4.06, 12.53], [-2.03, 6.09, 12.53], [-2.0, 6.14, 15.42], [-4.06, 4.1, 15.69], [-4.44, 4.05, 18.82], [-1.63, 7.15, 18.38], [-4.06, 8.12, 6.8], [-2.03, 10.15, 6.65], [-2.03, 10.15, 9.6], [-4.06, 8.12, 9.64], [-4.06, 8.12, 12.53], [-2.03, 10.14, 12.53], [-2.02, 10.14, 15.42], [-4.08, 8.05, 15.39], [-4.4, 7.77, 18.34], [-1.88, 9.62, 18.35], [-0.0, 0.0, 6.8], [-6.09, 6.09, 6.65], [-6.09, 6.09, 9.6], [-0.0, 0.0, 9.64], [0.0, 0.0, 12.53], [-6.09, 6.09, 12.53], [-6.18, 6.06, 15.39], [0.02, -0.02, 15.43], [-3.98, 11.46, 18.85], [-7.02, 6.18, 18.71], [-0.0, 4.06, 6.8], [2.03, 6.09, 6.65], [2.03, 6.09, 9.6], [-0.0, 4.06, 9.64], [0.0, 4.06, 12.53], [2.03, 6.09, 12.53], [2.03, 6.09, 15.24], [-0.06, 4.05, 15.44], [-0.08, 4.96, 18.88], [2.06, 6.04, 17.81], [-0.0, 8.12, 6.8], [-2.03, 2.03, 6.65], [-2.03, 2.03, 9.6], [-0.0, 8.12, 9.64], [0.0, 8.12, 12.53], [-2.03, 2.03, 12.53], [-2.05, 2.02, 15.26], [0.04, 8.18, 15.39], [0.79, 8.52, 18.58], [-1.35, 2.63, 18.04], [0.36, 3.85, 31.59], [-4.71, 8.91, 30.37], [0.86, 2.32, 30.54], [-5.35, 7.01, 30.51], [-3.06, 7.77, 30.52], [0.36, 3.84, 29.27], [-4.71, 8.92, 28.51], [0.36, 3.85, 27.34], [-4.2, 7.4, 27.32], [-2.33, 8.02, 27.33], [-6.08, 6.77, 27.33], [-4.71, 8.92, 26.13], [0.37, 3.85, 25.41], [-4.71, 8.92, 24.24], [0.88, 2.32, 24.22], [-5.37, 7.0, 24.22], [-3.02, 7.79, 24.2], [0.35, 3.87, 23.05], [-4.69, 8.95, 22.35], [0.47, 3.57, 21.15], [-4.12, 7.42, 21.19], [-2.35, 8.06, 21.06], [-5.9, 6.8, 21.32], [-4.64, 8.95, 20.01], [-6.74, 4.86, 31.59], [-3.7, 5.87, 30.37], [-6.24, 3.34, 30.54], [-4.34, 3.97, 30.51], [-2.05, 4.73, 30.52], [-6.74, 4.86, 29.27], [-3.69, 5.87, 28.51], [-6.74, 4.86, 27.34], [-3.19, 4.35, 27.32], [-1.31, 4.98, 27.33], [-5.06, 3.73, 27.33], [-3.7, 5.88, 26.13], [-6.74, 4.86, 25.41], [-3.68, 5.86, 24.22], [-6.22, 3.33, 24.17], [-4.36, 3.96, 24.22], [-2.0, 4.74, 24.22], [-6.73, 4.84, 23.02], [-3.61, 5.84, 22.3], [-6.81, 5.05, 21.05], [-3.15, 4.35, 21.15], [-1.27, 4.81, 20.84], [-5.12, 3.81, 20.88], [-3.92, 5.93, 19.67], [-1.67, 9.93, 31.59], [-2.69, 2.83, 30.37], [-1.16, 8.41, 30.54], [0.74, 9.04, 30.51], [-1.03, 1.69, 30.52], [-1.67, 9.93, 29.27], [-2.68, 2.83, 28.51], [-1.67, 9.93, 27.34], [-2.17, 1.31, 27.32], [-0.3, 1.94, 27.33], [0.01, 8.8, 27.33], [-2.68, 2.83, 26.13], [-1.66, 9.93, 25.41], [-2.68, 2.84, 24.23], [-1.16, 8.41, 24.15], [0.7, 9.04, 24.22], [-1.0, 1.7, 24.22], [-1.65, 9.95, 22.93], [-2.77, 2.86, 22.3], [-1.73, 9.96, 20.93], [-2.27, 1.29, 21.19], [-0.47, 1.87, 21.29], [-0.03, 8.77, 20.84], [-2.79, 2.61, 19.48], [-0.65, 6.89, 31.59], [2.39, 7.9, 30.37], [-0.15, 5.37, 30.54], [1.75, 6.0, 30.51], [-4.08, 10.82, 30.52], [-0.66, 6.89, 29.27], [2.39, 7.9, 28.51], [-0.65, 6.89, 27.34], [2.9, 6.38, 27.32], [-3.34, 11.07, 27.33], [1.02, 5.76, 27.33], [2.39, 7.9, 26.13], [-0.65, 6.89, 25.41], [2.38, 7.91, 24.24], [-0.14, 5.39, 24.18], [1.72, 5.99, 24.23], [-4.04, 10.84, 24.21], [-0.62, 6.87, 22.93], [2.25, 7.86, 22.34], [-0.74, 6.87, 20.92], [2.8, 6.35, 21.2], [-3.43, 11.17, 20.95], [0.99, 5.62, 20.83], [2.37, 7.98, 19.93]], "largest_force_eV_per_A": 0.04}, "notes_on_the_results": {"warnings": ["ErAs has few states at its Fermi level, which its faces, strain or doping can therefore move, and it's calculated without spin–orbit coupling."]}, "run_times": ["structure search with the learned potential PET-MAD and D3 (146 atoms): 249 s on 16 vCPUs (Intel Xeon).", "r²SCAN+rVV10 relaxation of a slab in our DFT code, 3 runs (50 to 146 atoms): 44 to 1,164 s each on 16 vCPUs (AMD EPYC, Intel Xeon).", "r²SCAN+rVV10 single point of a slab in our DFT code (146 atoms): 513 s on 60 vCPUs (Intel Xeon).", "r²SCAN+rVV10 single point of a slab in our DFT code, 2 runs (50 to 96 atoms): 163 to 351 s each on 16 vCPUs (Intel Xeon)."]}